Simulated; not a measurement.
{"material": "A free film of polar orthorhombic (Pca2₁) ZrO2 with (010) faces, 6 layers of cations thick, in a 2×1 cell, at its crystal's own lattice, bare, doped with 1 × (2 Y for Zr and 1 O vacancy) in the cell", "series": ["A free film of ZrO2, 6 layers of cations thick, with 4 in each, at its crystal's own lattice, doped with 1 × (2 Y for Zr and 1 O vacancy) in the cell. What changes is the phase and its face.", "A free film of a compound in the phase polar orthorhombic (Pca2₁) with (010) faces, 6 layers of cations thick, in a 2×1 cell, at its crystal's own lattice, bare, doped with 1 × (2 Y for the host's cation and 1 O vacancy) in the cell. What changes is the compound.", "A free film of polar orthorhombic (Pca2₁) ZrO2 with (010) faces, 6 layers of cations thick, in a 2×1 cell, at its crystal's own lattice, bare, doped with 1 × (a dopant's neutral group) in the cell. What changes is the dopant."], "method": "Plane-wave PAW DFT in VASP 6.6.1, with static nuclei and a 600 eV cutoff, on a neutral periodic film of Zr22Y2O47 with 14 Å of vacuum and a dipole correction. It was cut from the crystal's r²SCAN+rVV10 structure (indexed on a cell of 5.273, 5.062 and 5.085 Å at 90.0°, 90.0° and 90.0°), with a face of 10.169 × 5.273 Å at 90.0°. Energies are on a 1×2 k-mesh that is shifted off Γ. Levels are on a 1×2 one with Γ, which can miss a band's edge, and so are HSE06's energies, as differences from r²SCAN+rVV10's. One-shot HSE06 is HSE06's energy and levels on r²SCAN+rVV10's orbitals, without self-consistency. There is no vibrational energy, substrate or electrode. The cell has 24 cation sites, 4 in each layer, so the dopants aren't dilute. At each depth the learned potential PET-MAD, with an electrostatic term of ours, searched their sites and surroundings, from the undoped film's r²SCAN+rVV10 structure. The dopants stay in the named layers of cations, or for an anion beside them, and anything that only balances their charge may lie about a layer further. The middle is only 2 layers under a face's, so it isn't the bulk. It is both central layers, which dopants may share, so the sign of the vacuum's step there can depend on which the search took. r²SCAN+rVV10 relaxed the lowest few, with every atom free and steps from PET-MAD, and the other functionals' values are single points on the lowest that keeps the phase, or failing that the lowest. For the solution energy the undoped film takes up 2 cations of bixbyite Y2O3 and gives off 2 cations of monoclinic ZrO2. By our own mark, a doped film keeps its phase if the bonds of the half of its cations that lie furthest from the dopants are, as vectors, within 0.16 Å of the undoped film's on average.", "known_errors": ["r²SCAN+rVV10's segregation energies, against 4 estimated from annealed surfaces (Y in ZrO2 and Al2O3, Ca in MgO and Mg in Al2O3): 143% off on average (our mark is 50%), and 3 are too large in size; 4 of 4 have the right sign. This missed our marks. Their trends across dopants, and the solution energies, are unchecked.", "The crystals' ionisation energies in HSE06, one-shot or self-consistent, against 9 from photoemission on oxides and GaN: 7% off on average (our mark is 10%), and 3 are too large in size; the changes between them are 71% off (mark 50%), and 24 of 27 go the right way. This missed our marks.", "A search with twice the effort, from another seed, found a lower form, by over 0.05 eV a cell, in 3 of 35 of the dopants' depths that keep their phase. The largest gain was 1.05 eV a cell, or 70% of their mean solution energy.", "In PBEsol, Quantum ESPRESSO's energies for each area differ from VASP's by 1.1% on average, in 82 of our bare films.", "On average over the 319 of our bare ZrO2 films that had both, one-shot HSE06 differs from self-consistent HSE06 by 0.2% in the energy for each area, +0.05 eV (+0.6%) in the ionisation energy and +0.12 eV (+2.4%) in the gap.", "A dopant's own empty level may be further off. One-shot gaps are wider than self-consistent ones by 10% in TiO2, 32% in CeO2, and within 5% of them in our other compounds that had both.", "A doped film often has several nearly tied forms, and which is lowest can change the vacuum's step by 1 eV, or as much as its whole size."], "doubts": ["Some of these results are doubtful; see the notes after them."], "thickness_at_the_crystal's_density_nm": 1.52, "segregation_energy_eV_per_Y": {"about": "The film's energy with the dopants there, over that with them in its middle.", "in the top layer": {"r²SCAN+rVV10": 0.117, "r²SCAN": 0.206, "PBEsol": 0.179, "LDA": 0.039, "one-shot HSE06": 0.252, "methods_agree_on_the_sign": "yes"}, "in the second layer": {"r²SCAN+rVV10": 0.023, "r²SCAN": 0.001, "PBEsol": 0.029, "LDA": 0.099, "one-shot HSE06": -0.032, "methods_agree_on_the_sign": "no"}}, "about_the_edges": "Against the vacuum beside each face. The film's own edges are its last filled and first empty levels, wherever in the film they lie.", "the_undoped_film's_own_edges_eV": {"r²SCAN+rVV10": {"top": {"ionisation_energy": 7.99, "electron_affinity": 3.94}, "bottom": {"ionisation_energy": 7.99, "electron_affinity": 3.94}, "gap": 4.05}, "one-shot HSE06": {"top": {"ionisation_energy": 8.76, "electron_affinity": 3.5}, "bottom": {"ionisation_energy": 8.76, "electron_affinity": 3.5}, "gap": 5.26}}, "about_the_sites": "Coordinations are Hoppe's effective ones, with their weighted bond lengths, and charges are Bader's. A vacancy's place is the undoped film's O site that is left over when the others are paired with the doped film's anions. Those often move so that two or more sites share the vacancy, and another of them, a few Å away, could then as well have been given.", "with_the_dopants": {"in the top layer": {"search": "PET-MAD relaxed 987 starts, of which 6 left the phase, and r²SCAN+rVV10 relaxed 5. Of PET-MAD's starts, 6 came from the forms that like dopants or hosts take. The others ended +0.07, +0.11, +0.20 and +0.20 eV from this one.", "r²SCAN+rVV10_change_in_the_bonds_far_from_them_A": 0.02, "that_change_in_each_layer_from_the_top_A": [0.67, 0.29, 0.11, 0.03, 0.01, 0.01], "solution_energy_eV_per_Y": {"r²SCAN+rVV10": -0.073, "r²SCAN": 0.016, "PBEsol": -0.022, "LDA": -0.192, "one-shot HSE06": 0.07, "methods_agree_on_the_sign": "no"}, "change_from_the_undoped_film_in_the_top's_vacuum_over_the_bottom's_eV": {"r²SCAN+rVV10": -1.52, "r²SCAN": -1.53, "PBEsol": -1.4, "LDA": -1.4}, "the_film's_own_edges_eV": {"r²SCAN+rVV10": {"top": {"ionisation_energy": 6.47, "electron_affinity": 2.57}, "bottom": {"ionisation_energy": 7.99, "electron_affinity": 4.09}, "gap": 3.9}, "one-shot HSE06": {"top": {"ionisation_energy": 7.24, "electron_affinity": 2.3}, "bottom": {"ionisation_energy": 8.76, "electron_affinity": 3.82}, "gap": 4.94}}, "r²SCAN+rVV10_sites": [{"what": "Y", "depth_under_the_top_layer_A": -0.03, "coordination": 5.0, "bond_A": 2.194, "bader_charge_e": 2.18}, {"what": "Y", "depth_under_the_top_layer_A": -0.05, "distances_to_those_before_A": [3.56], "coordination": 5.0, "bond_A": 2.196, "bader_charge_e": 2.18}, {"what": "O vacancy", "depth_under_the_top_layer_A": -1.3, "distances_to_those_before_A": [2.7, 2.13]}]}, "in the second layer": {"search": "PET-MAD relaxed 823 starts, of which 75 left the phase, and r²SCAN+rVV10 relaxed 5. Of PET-MAD's starts, 7 came from the forms that like dopants or hosts take. The others ended -0.04 (out of the phase), +0.26 (out of the phase), +0.32 and +0.44 eV from this one.", "r²SCAN+rVV10_change_in_the_bonds_far_from_them_A": 0.08, "that_change_in_each_layer_from_the_top_A": [1.03, 0.86, 0.44, 0.15, 0.05, 0.02], "solution_energy_eV_per_Y": {"r²SCAN+rVV10": -0.167, "r²SCAN": -0.189, "PBEsol": -0.171, "LDA": -0.132, "one-shot HSE06": -0.214, "methods_agree_on_the_sign": "yes"}, "change_from_the_undoped_film_in_the_top's_vacuum_over_the_bottom's_eV": {"r²SCAN+rVV10": -0.54, "r²SCAN": -0.53, "PBEsol": -0.47, "LDA": -0.47}, "the_film's_own_edges_eV": {"r²SCAN+rVV10": {"top": {"ionisation_energy": 7.47, "electron_affinity": 3.44}, "bottom": {"ionisation_energy": 8.01, "electron_affinity": 3.98}, "gap": 4.03}, "one-shot HSE06": {"top": {"ionisation_energy": 8.23, "electron_affinity": 3.02}, "bottom": {"ionisation_energy": 8.78, "electron_affinity": 3.56}, "gap": 5.22}}, "r²SCAN+rVV10_sites": [{"what": "Y", "depth_under_the_top_layer_A": 2.51, "coordination": 7.7, "bond_A": 2.383, "bader_charge_e": 2.3}, {"what": "Y", "depth_under_the_top_layer_A": 2.67, "distances_to_those_before_A": [4.98], "coordination": 6.4, "bond_A": 2.319, "bader_charge_e": 2.26}, {"what": "O vacancy", "depth_under_the_top_layer_A": 1.81, "distances_to_those_before_A": [4.12, 2.24]}]}, "in the middle": {"search": "PET-MAD relaxed 1242 starts, of which 289 left the phase, and r²SCAN+rVV10 relaxed 4. Of PET-MAD's starts, 10 came from the forms that like dopants or hosts take. The others ended -0.40 (out of the phase), +0.02 (out of the phase) and +0.03 eV from this one.", "r²SCAN+rVV10_change_in_the_bonds_far_from_them_A": 0.11, "that_change_in_each_layer_from_the_top_A": [0.01, 0.03, 0.08, 0.5, 0.79, 0.31], "solution_energy_eV_per_Y": {"r²SCAN+rVV10": -0.19, "r²SCAN": -0.19, "PBEsol": -0.201, "LDA": -0.231, "one-shot HSE06": -0.182, "methods_agree_on_the_sign": "yes"}, "change_from_the_undoped_film_in_the_top's_vacuum_over_the_bottom's_eV": {"r²SCAN+rVV10": 0.13, "r²SCAN": 0.12, "PBEsol": 0.09, "LDA": 0.09}, "the_film's_own_edges_eV": {"r²SCAN+rVV10": {"top": {"ionisation_energy": 8.0, "electron_affinity": 4.42}, "bottom": {"ionisation_energy": 7.87, "electron_affinity": 4.29}, "gap": 3.58}, "one-shot HSE06": {"top": {"ionisation_energy": 8.77, "electron_affinity": 3.98}, "bottom": {"ionisation_energy": 8.64, "electron_affinity": 3.85}, "gap": 4.79}}, "r²SCAN+rVV10_sites": [{"what": "Y", "depth_under_the_top_layer_A": 7.65, "coordination": 7.3, "bond_A": 2.319, "bader_charge_e": 2.25}, {"what": "Y", "depth_under_the_top_layer_A": 7.62, "distances_to_those_before_A": [4.88], "coordination": 6.8, "bond_A": 2.284, "bader_charge_e": 2.24}, {"what": "O vacancy", "depth_under_the_top_layer_A": 9.08, "distances_to_those_before_A": [1.78, 4.84]}]}}, "r²SCAN+rVV10_structure_with_the_dopants_in_the_middle": {"cell_A": [[10.169, 0.0, 0.0], [0.0, 5.273, 0.0], [0.0, 0.0, 29.1]], "fractional_positions": {"O": "0.2114 0.3352 0.7588; 0.4931 0.3279 0.7572; 0.9907 0.7624 0.7522; 0.7125 0.7761 0.7475; 0.2289 0.8643 0.6943; 0.7431 0.2384 0.6852; 0.9984 0.2341 0.6852; 0.4949 0.7132 0.6727; 0.4894 0.2080 0.6722; 0.2518 0.3600 0.6706; 0.7469 0.7198 0.6620; 0.9939 0.7383 0.6616; 0.7986 0.1069 0.5997; 0.0426 0.3421 0.5989; 0.3020 0.1226 0.5976; 0.5611 0.3063 0.5921; 0.5323 0.7948 0.5808; 0.2883 0.6319 0.5777; 0.0564 0.8624 0.5754; 0.8037 0.6117 0.5735; 0.2475 0.2495 0.5056; 0.4937 0.2233 0.5033; 0.7528 0.2496 0.5021; 0.9938 0.2239 0.5015; 0.0022 0.6976 0.4980; 0.2520 0.7474 0.4944; 0.4992 0.7105 0.4935; 0.7538 0.7426 0.4930; 0.9092 0.8277 0.4204; 0.2556 0.2205 0.4149; 0.4949 0.2796 0.4125; 0.7534 0.2865 0.4056; 0.0084 0.3093 0.4055; 0.2561 0.7098 0.4030; 0.5411 0.7683 0.3982; 0.7609 0.7564 0.3385; 0.0193 0.7550 0.3375; 0.2643 0.1638 0.3294; 0.5085 0.1641 0.3291; 0.0150 0.2420 0.3132; 0.7579 0.2505 0.3127; 0.2560 0.6429 0.3046; 0.5208 0.6433 0.3031; 0.7565 0.7235 0.2478; 0.0224 0.7109 0.2473; 0.2474 0.1650 0.2416; 0.5286 0.1682 0.2412", "Zr": "0.3444 0.1541 0.7240; 0.6147 0.5052 0.7162; 0.1127 0.5543 0.7158; 0.8636 0.9222 0.7108; 0.1292 0.0380 0.6362; 0.6163 0.9923 0.6346; 0.8675 0.4401 0.6334; 0.4051 0.4736 0.6253; 0.1223 0.5082 0.5430; 0.8805 0.9526 0.5421; 0.3698 0.9546 0.5400; 0.6305 0.5070 0.5364; 0.3648 0.4581 0.4621; 0.8802 0.4739 0.4586; 0.3853 0.9952 0.3780; 0.8872 0.0495 0.3640; 0.1548 0.4579 0.3599; 0.6162 0.4671 0.3595; 0.8874 0.5625 0.2884; 0.6362 0.9488 0.2805; 0.1393 0.9400 0.2801; 0.3876 0.3413 0.2769", "Y": "0.6299 0.0127 0.4549; 0.1095 0.9863 0.4537"}}, "notes_on_the_results": {"doubts": ["The film with the dopants in the second layer is only metastable. Another, in which the bonds far from them change by 0.33 Å, lies 0.04 eV a cell lower in r²SCAN+rVV10. No barrier towards the lower film was calculated, so this one may only rest on a shoulder on the way there.", "PET-MAD hasn't shown that the film with the dopants in the second layer returns to its phase with the host's own atoms put back, so its values may include a lasting rearrangement of the host.", "The film with the dopants in the middle is only metastable. Another, in which the bonds far from them change by 0.40 Å, lies 0.40 eV a cell lower in r²SCAN+rVV10. No barrier towards the lower film was calculated, so this one may only rest on a shoulder on the way there.", "PET-MAD hasn't shown that the film with the dopants in the middle returns to its phase with the host's own atoms put back, so its values may include a lasting rearrangement of the host.", "With the dopants in the middle, the bonds of a face's layer change by 0.31 Å, though the film passes our mark, so the values that count from it include that rearrangement.", "The undoped film may have such a lower form too, whether or not its own record has found one, so this doesn't show that the dopants cause it."]}, "run_times": ["a crystal's r²SCAN+rVV10 relaxation in VASP, with steps from PET-MAD, 10 runs (12 to 24 atoms): 274 to 1,537 s each on 16 vCPUs (AMD EPYC, Intel Xeon).", "a search of the faces with the learned potential PET-MAD, 4 runs (36 to 72 atoms): 146 to 364 s each on 16 vCPUs (AMD EPYC, Intel Xeon).", "a film's r²SCAN+rVV10 relaxation in VASP, with steps from PET-MAD, 19 runs (36 to 72 atoms): 512 to 8,010 s each on 16 vCPUs (AMD EPYC, Intel Xeon).", "a crystal's r²SCAN+rVV10 relaxation in VASP, with steps from PET-MAD, 2 runs (12 atoms): 330 to 446 s each on 8 vCPUs (Intel Xeon).", "a search of the dopants' sites with the learned potential PET-MAD, 12 runs (71 atoms): 328 to 857 s each on 32 vCPUs (AMD EPYC, Intel Xeon).", "a search of the dopants' sites with the learned potential PET-MAD, 9 runs (71 atoms): 25 to 99 s each on 8 vCPUs (AMD EPYC, Intel Xeon).", "a film's single points in VASP, in r²SCAN+rVV10, r²SCAN, PBEsol and the LDA, with Bader's charges by critic2, 4 runs (71 to 72 atoms): 1,570 to 1,956 s each on 16 vCPUs (AMD EPYC, Intel Xeon).", "a film's one-shot HSE06 single point in VASP, after one in r²SCAN+rVV10, 4 runs (71 to 72 atoms): 1,037 to 1,663 s each on 16 vCPUs (AMD EPYC, Intel Xeon).", "a crystal's single points in VASP, in r²SCAN+rVV10, r²SCAN, PBEsol and the LDA, with Bader's charges by critic2 (24 atoms): 332 s on 8 vCPUs (AMD EPYC).", "a crystal's one-shot HSE06 single point in VASP, after one in r²SCAN+rVV10, 2 runs (24 to 40 atoms): 114 to 751 s each on 16 vCPUs (AMD EPYC, Intel Xeon).", "a crystal's r²SCAN+rVV10 relaxation in VASP, with steps from PET-MAD (40 atoms): 1,171 s on 32 vCPUs (AMD EPYC).", "a crystal's single points in VASP, in r²SCAN+rVV10, r²SCAN, PBEsol and the LDA, with Bader's charges by critic2 (40 atoms): 1,337 s on 32 vCPUs (AMD EPYC).", "a crystal's single points in VASP, in r²SCAN+rVV10, r²SCAN, PBEsol and the LDA, with Bader's charges by critic2 (12 atoms): 179 s on 16 vCPUs (AMD EPYC).", "a crystal's one-shot HSE06 single point in VASP, after one in r²SCAN+rVV10 (12 atoms): 197 s on 8 vCPUs (AMD EPYC)."]}